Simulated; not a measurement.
{"formula": "Al2AsP", "space_group": "I-42d", "property": "band gap", "method": {"name": "HSE06, without phonons or spin–orbit coupling, but for the values that name the coupling", "program": "dft", "known_error": "In our tests on 150 semiconductors to which it gave 1 to 4 eV, HSE06 missed the measured gap by 0.3 eV on average, and was up to about 1 eV too narrow in ionic ones."}, "notes": ["In our tests on 16 gaps under 4 eV, HSE06 with the coupling was 0.2 eV narrower than measured on average, and it can be 1 eV narrower in an ionic crystal."], "structure": {"cell": {"a": 5.577, "c": 11.147}, "sites": [["Al", "8d", 0.2611, 0.25, 0.125], ["As", "4a", 0, 0, 0], ["P", "4b", 0, 0, 0.5]], "relaxed_in": "r²SCAN", "starting_structure": "a calculated one from the Alexandria database"}, "values": {"band_gap_eV": 2.15, "gap_type": "direct", "valence_top_at": "Γ", "conduction_bottom_at": "Γ", "least_direct_gap_eV": 2.15, "band_gap_with_spin_orbit_eV": 2.09}, "ground_state": {"method": "r²SCAN", "program": "dft", "energy_above_hull_meV_per_atom": 3, "band_gap_eV": 1.84, "magnetic_order": "none"}, "notes_on_the_results": {"notes": ["The gap with spin–orbit coupling is HSE06's, less the 0.06 eV that the coupling takes from the gap in r²SCAN on this structure."]}, "run_times": {"this_property": ["HSE06 single point with band energies (8 atoms, 75 k-points, bands at 1 k-point): 29 s on 16 vCPUs (AMD EPYC).", "r²SCAN+SOC single point with band energies (8 atoms, 75 k-points, with a search for the band edges): 17 s on 16 vCPUs (AMD EPYC).", "Together these used 12 vCPU-minutes.", "Of these, the runs added for a study of the band edges with spin–orbit coupling used 4.5 vCPU-minutes."]}}